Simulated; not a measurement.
{"formula": "C30H22N8O2", "space_group": "P-1", "property": "spin–orbit splittings at the band edges", "method": {"name": "r²SCAN with spin–orbit coupling", "program": "dft", "known_error": "In our tests on 11 semiconductors with no atom heavier than tellurium, r²SCAN's split-off energies were typically 5% under the measured ones (in Carrier and Wei, arXiv:cond-mat/0403409), while its gaps are usually too narrow, and its spin splittings have had only one test against measurement (Sakano et al., arXiv:1205.3005)."}, "notes": ["The bands, and so the gap, were made self-consistent with spin–orbit coupling, with no atom moved.", "The crystal has an inversion, which with time reversal keeps every level twofold, so no band's spins are split.", "Coordinates of k are in the reciprocal axes of the conventional cell."], "caution": "The crystal's structure or ground state is in some doubt; see the notes after the results.", "structure": {"cell": {"a": 5.786, "b": 8.382, "c": 13.459, "alpha": 75.58, "beta": 83.3, "gamma": 68.39}, "sites": [["C", "2i", 0.0564, 0.3078, 0.2852], ["C", "2i", 0.0525, 0.6891, 0.9754], ["C", "2i", 0.0876, 0.4468, 0.4079], ["C", "2i", 0.0762, 0.135, 0.7508], ["C", "2i", 0.1085, 0.2871, 0.1776], ["C", "2i", 0.0993, 0.6097, 0.5301], ["C", "2i", 0.1012, 0.7721, 0.6444], ["C", "2i", 0.1833, 0.25, 0.9804], ["C", "2i", 0.1881, 0.5531, 0.4394], ["C", "2i", 0.1684, 0.914, 0.6653], ["C", "2i", 0.2884, 0.1728, 0.7109], ["C", "2i", 0.3511, 0.235, 0.1378], ["C", "2i", 0.3884, 0.2122, 0.0379], ["C", "2i", 0.3775, 0.9483, 0.6173], ["C", "2i", 0.439, 0.0793, 0.6411], ["H", "2i", 0.0551, 0.7895, 0.1986], ["H", "2i", 0.207, 0.2369, 0.9016], ["H", "2i", 0.2173, 0.6486, 0.0202], ["H", "2i", 0.3261, 0.5978, 0.3914], ["H", "2i", 0.3351, 0.2727, 0.7336], ["H", "2i", 0.3732, 0.5137, 0.2298], ["H", "2i", 0.3834, 0.5128, 0.8358], ["H", "2i", 0.3969, 0.8929, 0.3934], ["H", "2i", 0.5058, 0.2101, 0.1846], ["H", "2i", 0.426, 0.8328, 0.9956], ["H", "2i", 0.4896, 0.8699, 0.5646], ["O", "2i", 0.478, 0.5774, 0.1908], ["N", "2i", 0.0164, 0.0086, 0.7293], ["N", "2i", 0.0906, 0.673, 0.878], ["N", "2i", 0.154, 0.4068, 0.3139], ["N", "2i", 0.181, 0.7254, 0.557]], "relaxed_in": "r²SCAN+rVV10", "starting_structure": "a measured one from the Crystallography Open Database"}, "values": {"r²SCAN_gap_without_the_coupling_eV": 1.85, "r²SCAN_gap_with_the_coupling_eV": 1.85, "valence_top_at": "zone-boundary point k = (0.5, 0, 0)", "conduction_bottom_at": "zone-boundary point k = (0, 0.5, 0)", "valence_spin_splitting_meV": 0, "valence_spin_splitting_coefficient_α_eV_Å": 0, "conduction_spin_splitting_meV": 0, "conduction_spin_splitting_coefficient_α_eV_Å": 0}, "ground_state": {"method": "r²SCAN+rVV10", "program": "dft", "energy_above_hull_meV_per_atom": 228, "magnetic_order": "none"}, "notes_on_the_results": {"notes": ["Without the coupling, neither edge is a threefold level that lies clear of the other bands, so no split-off energy is given.", "The remaining notes are on the crystal's structure and ground state.", "Its volume ends 7% smaller than in the measured structure from which it began. The calculation leaves out thermal and zero-point expansion.", "In our tests on crystals of molecules, so narrow a gap in r²SCAN+rVV10 was typically 25 to 40% narrower than HSE06's, which may itself be too narrow."]}, "run_times": {"this_property": ["r²SCAN single point, 2 runs (62 atoms): 15 s (24 k-points) and 56 s (80 k-points) on 16 vCPUs (Intel Xeon).", "r²SCAN single point with band energies, 3 runs (62 atoms, 24 k-points): from 10 s (bands at 15 k-points) to 25 s (bands at 51 k-points) on 16 vCPUs, summing to 60 s.", "r²SCAN+SOC single point with band energies (62 atoms, 24 k-points, with a search for the band edges over many further k-points): 45 s on 16 vCPUs (Intel Xeon).", "Together these used 47 vCPU-minutes."]}}